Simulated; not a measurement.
{"formula": "PuBrF6", "space_group": "C2/m", "property": "magnetic ground state among collinear orders", "method": {"name": "r²SCAN+rVV10", "program": "dft", "known_error": "On compounds of Ce, Yb and the actinides in our tests, it told rightly whether a magnet has a net moment or is an antiferromagnet in 29 of 41, and gave moments to 30 of 43 that have no magnetic order."}, "notes": ["The moments are spins alone, and a site's is that within a sphere whose radius is about 0.4 of its atom's shortest bond.", "The values with spin–orbit coupling rest on a further run, with no atom moved and the spins started along c. All the others leave it out. A small change in an actinide's spin doesn't show that the coupling matters little.", "A partly filled 5f shell has several states in r²SCAN, and a calculation can end in one that is up to 0.1 eV per atom above the lowest, with another gap and another ranking of the magnetic orders.", "The moments on plutonium are the spins alone, without the orbital moment, which opposes the spin and is usually as large or larger. The real moments on plutonium, and their order, may be quite different, or they may vanish.", "The fillings of the 5f orbitals in these states weren't compared, so some of the difference between them may not be a coupling of the spins.", "r²SCAN puts the filled 5f levels of plutonium too high and the empty ones too low, so the real gap may be much wider than r²SCAN's, as it was by 1.5 to 2 eV in our tests of three dioxides."], "caution": "Some of these results are doubtful; see the notes after them.", "values": {"magnetic_order": "antiferromagnetic", "kind_of_order_is_decided_in_this_method": true, "net_moment_μB_per_formula_unit": 0.0, "site_moments_μB": {"Pu": [2.64, -2.64]}, "with_spin_orbit": {"sizes_of_spin_moments_μB": {"Pu": 2.46}}, "without_it_on_the_same_k_points": {"sizes_of_spin_moments_μB": {"Pu": 2.64}}, "list_of_orders": [{"order": "spins opposed in half of the Pu–Pu pairs at 4.95 Å and all at 6.47 Å", "energy_meV_per_magnetic_atom": -94}, {"order": "the ground state's order (spins opposed in half of the Pu–Pu pairs at 4.95 Å and none at 6.47 Å)", "energy_meV_per_magnetic_atom": -94}, {"order": "spins opposed in all of the Pu–Pu pairs at 4.95 Å and none at 6.47 Å", "energy_meV_per_magnetic_atom": -6.0}, {"order": "spins opposed in none of the Pu–Pu pairs at 4.95 Å and all at 6.47 Å", "energy_meV_per_magnetic_atom": -5.8}, {"order": "parallel spins", "energy_meV_per_magnetic_atom": 0}]}, "structure": {"cell": {"a": 5.138, "b": 8.434, "c": 6.473, "beta": 100.85}, "sites": [["Pu", "2a", 0, 0, 0], ["Br", "2d", 0, 0.5, 0.5], ["F", "4i", 0.4119, 0, 0.1866], ["F", "8j", 0.1005, 0.1673, 0.8099]], "relaxed_in": "r²SCAN+rVV10", "starting_structure": "a calculated one from the Alexandria database"}, "ground_state": {"method": "r²SCAN+rVV10", "program": "dft", "energy_above_hull_meV_per_atom": 133}, "notes_on_the_results": {"notes": ["By their coarse meshes of k-points, the list's energies can be several meV off.", "Spins are opposed in half of the Pu–Pu pairs at 4.94 Å and in all at 5.14 Å. The spins form alternating (110) layers, 4.3 Å apart.", "This is the lowest state found from 12 collinear starts. The list's distances and energies, per Pu, are from rougher runs with fewer k-points, on the structure relaxed from parallel spins. With the two compared states relaxed and with the full k-points, this state lies 90 meV per Pu below parallel spins. The order that is lowest in the list has no final run to set against this one, so the pattern of the opposed spins is in doubt. The list leaves out further states, from −5.8 up."]}}